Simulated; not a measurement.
{"formula": "Gd2Au5Al10Si2", "space_group": "I4/mmm", "property": "magnetic moments under pressure", "method": {"name": "r²SCAN, from cells of slightly less and more volume with the shape and atoms relaxed, at 0 K", "program": "dft", "known_error": "In our tests of r²SCAN on three strongly magnetic metals, the net moment's fall with pressure was within 12% of the measured one in two of them, but three times too small in YFe₂, and in 29 crystals whose d ln m/d ln V was 1 or more, another meta-GGA found no magnetic order in half, and typically differed by a factor of two in the rest."}, "notes": ["The values leave out spin–orbit coupling.", "The remaining notes are on the crystal's structure and ground state.", "r²SCAN can choose the wrong magnetic order in a metal."], "caution": "The crystal's structure or ground state is in some doubt; see the notes after the results.", "values": {"log_moment_slope_with_log_volume": 0.04, "hydrostatic_bulk_modulus_GPa": 112}, "structure": {"cell": {"a": 4.251, "c": 38.877}, "sites": [["Gd", "4e", 0, 0, 0.1104], ["Au", "2a", 0, 0, 0], ["Au", "4e", 0, 0, 0.2116], ["Au", "4e", 0, 0, 0.4249], ["Al", "4d", 0, 0.5, 0.25], ["Al", "8g", 0, 0.5, 0.0384], ["Al", "8g", 0, 0.5, 0.1746], ["Si", "4e", 0, 0, 0.3633]], "relaxed_in": "r²SCAN", "starting_structure": "a calculated one from the Open Quantum Materials Database"}, "ground_state": {"method": "r²SCAN", "program": "dft", "energy_above_hull_meV_per_atom": 17, "magnetic_order": "antiferromagnetic", "kind_of_order_is_decided_in_this_method": false}, "notes_on_the_results": {"notes": ["With 2% less and more volume (steps of 0.02 in ln V), and the shape and atoms relaxed, in the same magnetic order, the pressure changes by +2.35 and −2.14 GPa, which is a bulk modulus of 112 GPa. Each 1% of volume changes a by 0.36% and c by 0.28%.", "The integral of the spin density's size, which is 0.80 μB per atom, changes by −0.09% when squeezed and by +0.09% when stretched, so d ln m/d ln V is 0.04.", "The remaining notes are on the crystal's structure and ground state.", "The magnetic order is undecided, since the lowest states are too close to rank with confidence."]}, "run_times": {"this_property": ["r²SCAN relaxation in a fixed cell, 5 runs (38 atoms, 128 k-points, spin-polarised): from 58 s (2 steps) to 86 s (4 steps) on 16 vCPUs (AMD EPYC), summing to 6.1 min."]}}